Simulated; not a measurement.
{"formula": "Na2MnRuO6", "space_group": "P2_1/c", "property": "orbital make-up of the electronic states", "method": {"name": "r²SCAN+U (U = 1.7 eV on Mn), with Löwdin's projections of the states", "program": "our DFT code", "known_error": "In our tests on eleven compounds of Cr to Ni, VASP's U, which acts on other orbitals than our DFT code's, gave the d states 1 to 9 points more of the valence edge, in one made the lowest empty state another band's, and moved the d states' centre up by up to 0.4 eV and the anion's p down by up to 0.6 in the five where those were compared, while another choice of orbitals often changes a share by 10 to 60% of itself."}, "notes": ["Our DFT code projects the states on free atoms' orbitals, made orthogonal by Löwdin's method, and our own script averages over energy, so counts and shares are approximate.", "A shell's centre is the mean energy of the middle 80% of its filled states, over all its element's atoms, and its marks are the means around their 10% and 90% points. Its count includes its share of the bonds, so a formally empty shell has one too.", "What a shell has below the lowest energy that is counted, as in the 2s bands of N, O and F, is left out, so its count can be short.", "Energies are from the Fermi level, and states are counted down to −12 eV. A shell may have gaps between its marks, so its centre is a mean and needn't be a level. Weight in a distant band can pull a mark far out, and the centre too.", "The U lowers the filled states of the shell that it acts on and raises the empty ones, so these figures depend on its size.", "Densities of states are of both spins, and are converged to about 5%, except beside narrow peaks and in dips. Those at the Fermi level are averaged over about 0.1 eV, so beside a steep edge they take in its tail.", "The rest of the states lies in shells that aren't named, such as most elements' outer s, or in no orbital, as between the atoms. Most metals' empty p shells aren't projected on, so their neighbours' counts and shares take in part of that weight.", "The remaining notes are on the crystal's structure and ground state.", "r²SCAN+U can choose the wrong magnetic order, or give one to a crystal that really has none."], "caution": "The crystal's structure or ground state is in some doubt; see the notes after the results.", "structure": {"cell": {"a": 5.209, "b": 5.256, "c": 9.063, "beta": 125.09}, "sites": [["Na", "4e", 0.2559, 0.0356, 0.7494], ["Mn", "2a", 0, 0, 0], ["Ru", "2d", 0.5, 0, 0.5], ["O", "4e", 0.1787, 0.0114, 0.2486], ["O", "4e", 0.2408, 0.7095, 0.0351], ["O", "4e", 0.3277, 0.207, 0.0363]], "relaxed_in": "r²SCAN+U (U = 1.7 eV on Mn)", "starting_structure": "a calculated one from the Open Quantum Materials Database"}, "values": {"filled_shells": {"Mn 3d": {"electrons_per_atom": 4.8, "centre_eV": -4.6, "lower_mark_eV": -6.5, "upper_mark_eV": -1.5}, "Ru 4d": {"electrons_per_atom": 5.5, "centre_eV": -5.15, "lower_mark_eV": -7.1, "upper_mark_eV": -1.0}, "O 2p": {"electrons_per_atom": 4.9, "centre_eV": -3.22, "lower_mark_eV": -6.4, "upper_mark_eV": -1.1}}, "states_at_the_fermi_level_per_eV_per_atom": 0.34, "mean_states_per_eV_per_atom_in_ranges_from_the_fermi_level": {"−1.5 to 0 eV": 0.53, "−0.3 to 0 eV": 0.26, "0 to 0.3 eV": 0.35, "0 to 1.5 eV": 0.27}, "shares_at_the_fermi_level_percent": {"O 2p": 58, "Ru 4d": 34, "Mn 3d": 4, "the rest": 3}, "states_at_the_fermi_level_per_eV_per_atom_of_its_element": {"Mn 3d": 0.15, "Ru 4d": 1.16, "O 2p": 0.33}}, "ground_state": {"method": "r²SCAN+U", "program": "our DFT code", "energy_above_hull_meV_per_atom": 98, "magnetic_order": "ferrimagnetic"}, "notes_on_the_results": {"notes": ["Within 1.5 eV of the Fermi level the density of states, per eV and atom and averaged over about 0.1 eV, is highest (1.06) at −1.15 eV. It stays above half of that from −2.48 to −0.83 eV, which reaches beyond those 1.5 eV. Within 1.5 eV of the Fermi level it is lowest (0.038) at +1.40 eV.", "The remaining notes are on the crystal's structure and ground state.", "The electrons with a U may settle in several states, and this is the lowest that a search found in this cell.", "The crystal comes out as a metal with its U, which suits insulators: a U favours moments, and an order of charges or orbitals that would open a gap can be missed.", "The ground state leaves out spin–orbit coupling, which is strong on Ru, and can change or remove the moments, and with them the order and any gap."]}, "run_times": {"this_property": ["Our DFT code, r²SCAN+U single point with density of states (20 atoms, 245 k-points, 1,521-point k-mesh for the density of states, spin-polarised): 2.4 min on 16 vCPUs (Intel Xeon)."]}}